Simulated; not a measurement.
{"formula": "Y2Ni5Ga4", "space_group": "Fmmm", "property": "Bader charges", "method": {"name": "r²SCAN, with Bader's analysis of the density", "program": "our DFT code", "known_error": "In our tests on over 100 crystals, our DFT code's and VASP's mean charges of an element differed by 0.01 e in the median, and by about 0.3 e at most, in perchlorates, where our DFT code's match a calculation with all the electrons."}, "notes": ["Sites are numbered by element in the order of the structure's list, and are given only where an element's atoms differ by 0.05 e or more.", "A Bader charge is not an oxidation state: in a salt it's usually smaller, and in an alloy it also counts how the atoms share the space.", "Our own script averages the atoms' charges, and gives any maximum of the density on a bond between two like atoms of a non-metal or metalloid to those atoms.", "Electrons between the atoms, as in an electride, count as an atom's unless the density has a maximum there."], "caution": "The crystal's structure or ground state is in some doubt; see the notes after the results.", "structure": {"cell": {"a": 5.277, "b": 9.087, "c": 14.402}, "sites": [["Y", "8i", 0, 0, 0.3689], ["Ni", "4a", 0, 0, 0], ["Ni", "8e", 0.25, 0.25, 0], ["Ni", "8f", 0.25, 0.25, 0.25], ["Ga", "16m", 0, 0.1591, 0.1288]], "relaxed_in": "r²SCAN", "starting_structure": "a calculated one from the Alexandria database"}, "values": {"mean_charges_e": {"Y": 1.74, "Ni": -0.61, "Ga": -0.1}, "charges_of_unlike_sites_e": {"Ni1": -0.58, "Ni2": -0.53, "Ni3": -0.71}, "mean_basin_volumes_Å3": {"Y": 15.8, "Ni": 15.8, "Ga": 15.6}}, "ground_state": {"method": "r²SCAN", "program": "our DFT code", "energy_above_hull_meV_per_atom": 74, "magnetic_order": "ferromagnetic", "kind_of_order_is_decided_in_this_method": false}, "notes_on_the_results": {"notes": ["The remaining notes are on the crystal's structure and ground state.", "The magnetic order is undecided, since the lowest states are too close to rank with confidence. DFT often gives a metal weak moments that the real one lacks, so this one's may not be real."]}, "run_times": {"this_property": ["Our DFT code, r²SCAN single point with Bader charges (11 atoms, 600 k-points, spin-polarised): 83 s on 16 vCPUs (Intel Xeon)."]}}